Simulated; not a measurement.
{"formula": "LiCaN", "space_group": "Pnma", "property": "refractive index and optical absorption", "method": {"name": "r²SCAN by independent particles, moved to HSE06's gap, without excitons, local fields, phonons or spin–orbit coupling", "program": "dft", "known_error": "In our tests on 54 crystals with direct gaps over 1.2 eV, it missed the refractive index measured below the gap by 3% on average, while Abbe numbers were about a quarter too high, and absorption near the edge was often only half the measured."}, "notes": ["The onsets share the error of HSE06's gap. In our tests on 150 semiconductors to which it gave 1 to 4 eV, HSE06 missed the measured gap by 0.3 eV on average, and was up to about 1 eV too narrow in ionic ones.", "The remaining notes are on the crystal's structure and ground state.", "The gap in r²SCAN is typically 20 to 30% too narrow, by our tests."], "values": {"refractive_index_at_long_wavelengths": 2.25, "electronic_permittivity": 5.08, "refractive_index_at_589_nm": 2.43, "refractive_index_at_589_nm_by_polarisation": {"along a": 2.49, "along b": 2.39, "along c": 2.42}, "birefringence_at_long_wavelengths": 0.101, "birefringence_at_589_nm": 0.103, "abbe_number": null, "onset_of_direct_absorption_at_1_per_μm_eV": 2.81, "onset_above_band_gap_eV": 0.4, "onset_of_direct_absorption_at_10_per_μm_eV": 3.44, "direct_absorption_at_589_nm_per_μm": 0, "efficiency_of_an_ideal_solar_cell_0.5_μm_thick_by_direct_absorption_percent": 6.1}, "structure": {"cell": {"a": 8.453, "b": 3.643, "c": 5.507}, "sites": [["Li", "4c", 0.047, 0.25, 0.074], ["Ca", "4c", 0.156, 0.25, 0.5255], ["N", "4c", 0.4075, 0.25, 0.7393]], "relaxed_in": "r²SCAN", "starting_structure": "a calculated one from the Materials Project"}, "ground_state": {"method": "r²SCAN", "program": "dft", "energy_above_hull_meV_per_atom": 0, "magnetic_order": "none"}, "notes_on_the_results": {"notes": ["Every transition is moved up by 0.50 eV, which makes the least direct gap 2.40 eV, as in HSE06. That is also its band gap.", "The transition across r²SCAN's least direct gap, at Γ, is forbidden or nearly so: its Kane energy 2|p|²/m is under 0.01 eV. The first transition at that point whose mean Kane energy is 1 eV or more lies 0.32 eV higher.", "Direct absorption that is under 1 per μm, but can still matter in a thick piece, begins at the least direct gap of 2.40 eV.", "Some polarisation reaches 1 per μm at 2.73 eV, and at 2.99 eV all of them do, a spread of 0.26 eV. By axis, it is first reached at 2.99 eV along a, 2.73 eV along b and 2.88 eV along c.", "Up to 9 eV, the mean ε₂, smoothed, has a peak of 8.5 at 4.6 eV.", "The mean index rises by 0.1774 from 656 to 486 nm, for an Abbe number of 8.1, which doesn't count, since the crystal absorbs at or near those wavelengths.", "Sunlight (AM1.5G) offers 7.4 mA/cm² above the band gap of 2.40 eV, of which a film 500 nm thick on a mirror, with no reflection at its front, absorbs 3.2. With only the radiative loss of a perfect absorber with that gap, a film's efficiency would be 6.1%."]}, "run_times": {"this_property": ["HSE06 single point with band energies (12 atoms, 72 k-points, bands at 5 k-points): 19 s on 16 vCPUs (AMD EPYC).", "r²SCAN single point with independent-particle optics, 2 runs (12 atoms, 108 k-points): 10 s (1 k-point for the optics, 38 empty bands) and 82 s (57 empty bands) on 4 vCPUs (AMD EPYC).", "Together these used 11 vCPU-minutes."]}}